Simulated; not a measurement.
{"formula": "NaPbInF6", "space_group": "P4_2nm", "property": "relaxed structure and formation energy", "method": {"name": "r²SCAN", "program": "dft", "known_error": "On oxides and halides in our tests, it missed measured formation enthalpies by 0.07 eV per atom and volumes by 1% on average. Its competing phases and elements may have used any of our builds. Put on one zero, their energies agreed within 0.13 meV per atom in nine of ten, but about one magnetic run in fifty ended in another state."}, "notes": ["A learned potential took the relaxation's first steps, and DFT finished it. No distortion of lower symmetry was looked for, except any that an order of spins or orbitals brings, so the crystal may be unstable against one.", "The values with spin–orbit coupling rest on a further run, with no atom moved. All the others leave it out. In our tests on four compounds of Pb, formation energies lay 0.12 eV per atom below measured enthalpies on average without the coupling, and 0.03 below with it.", "The hull is built from a list of measured and predicted phases of these elements, in the same method. Most of those were relaxed by a learned potential and then loosely by DFT, which in a few left the potential's cell as it was.", "Without spin–orbit coupling, which lowers free atoms of Tl, Pb, Bi and Po, the cohesive energy is too high.", "A label such as F1 counts that element's sites, in the structure's order.", "The formation energy is relative to bcc Na, fcc Pb, tetragonal In and F₂ molecules.", "Our list of phases has no other structure of this formula, so none was compared.", "Without spin–orbit coupling, the gap in r²SCAN of a halide of Tl or Pb is typically about 10% too narrow.", "With spin–orbit coupling a gap in r²SCAN is usually too narrow, so it needn't be nearer the real one than the gap without."], "structure": {"cell": {"a": 5.248, "c": 10.692}, "sites": [["Na", "2a", 0, 0, 0], ["Pb", "2a", 0, 0, 0.3299], ["In", "2a", 0, 0, 0.6647], ["F", "4c", 0.1769, 0.1769, 0.8167], ["F", "4c", 0.1923, 0.1923, 0.5228], ["F", "4c", 0.2178, 0.2178, 0.1605]], "relaxed_in": "r²SCAN", "before_relaxation": {"source": "a calculated one from the Alexandria database", "space_group": "P4_2nm", "cell": {"a": 5.337, "c": 10.832}, "sites": [["Na", "2a", 0, 0, 0], ["Pb", "2a", 0, 0, 0.33], ["In", "2a", 0, 0, 0.6649], ["F", "4c", 0.1781, 0.1781, 0.8164], ["F", "4c", 0.19, 0.19, 0.5211], ["F", "4c", 0.2186, 0.2186, 0.1617]]}}, "values": {"formation_energy_eV_per_atom": -2.762, "energy_above_hull_meV_per_atom": 33, "cohesive_energy_eV_per_atom": 4.05, "band_gap_eV": 5.08, "gap_is_direct": false, "least_direct_gap_eV": 5.1, "density_g_per_cm3": 5.18, "volume_Å3_per_atom": 16.36, "magnetic_order": "none", "formation_energy_with_spin_orbit_eV_per_atom": -2.718, "band_gap_with_spin_orbit_eV": 4.7, "least_direct_gap_with_spin_orbit_eV": 4.72, "dimensions_of_bonding": 3, "is_polar": true, "nearest_neighbours_Å": {"In–F": 2.08, "Na–F": 2.3, "Pb–F": 2.4}, "neighbours": {"Na": "6 F (2 at 2.30 and 4 at 2.36 Å) [NaF₆ octahedron, angles 68 to 103°]", "Pb": "6 F (2 at 2.40, 2 at 2.43 and 2 at 2.51 Å) [PbF₆ octahedron, angles 69 to 104°]", "In": "6 F (2 at 2.08 and 4 at 2.09 Å) [InF₆ octahedron, angles 78 to 98°]", "F1": "1 In at 2.09 Å, 1 Na at 2.36 Å and 1 Pb at 2.40 Å", "F2": "1 In at 2.08 Å, 1 Na at 2.30 Å and 1 Pb at 2.51 Å", "F3": "1 In at 2.09 Å, 1 Na at 2.36 Å and 1 Pb at 2.43 Å"}, "shortest_distances_of_other_pairs_Å": {"Na–Pb": 3.53, "Pb–In": 3.58, "Na–In": 3.59}, "lowest_mixture_of_other_formulas": [{"formula": "Pb2InF7", "space_group": "P2_1/c", "share_of_atoms": 0.556, "formation_energy_eV_per_atom": -2.689, "structure_is_from": "the Materials Project"}, {"formula": "Na3InF6", "space_group": "P2_1/c", "share_of_atoms": 0.278, "formation_energy_eV_per_atom": -2.945, "structure_is_from": "the Materials Project"}, {"formula": "NaInF4", "space_group": "P2_1", "share_of_atoms": 0.167, "formation_energy_eV_per_atom": -2.9, "structure_is_from": "our own calculations"}], "energy_above_that_mixture_meV_per_atom": 33}, "notes_on_the_results": {"notes": ["Through its 6 F, Na shares edges with 1 Pb and 1 In, and corners with 4 Pb and 4 In. Through its 6 F, Pb shares edges with 1 Na and 1 In, and corners with 4 Na and 4 In. Through its 6 F, In shares edges with 1 Na and 1 Pb, and corners with 4 Na and 4 Pb.", "No moments survive from a start with parallel spins.", "The band gap is indirect, from a point near k = (0.32, 0.22, 0) to a point near k = (0.5, 0.04, 0.45). The least direct gap lies at a point near k = (0.5, 0.02, 0.44). Here k is in the reciprocal axes of the conventional cell."]}, "run_times": {"relaxation_and_ground_state": ["The learned potential PET-MAD, first guess at the structure, which DFT may not use (18 atoms): 15 s on 4 vCPUs (AMD EPYC).", "r²SCAN single point, 3 runs (18 atoms): from 9 s (18 k-points) to 38 s (128 k-points) on 4 vCPUs (Intel Xeon), summing to 67 s.", "r²SCAN relaxation (18 atoms, 36 k-points, 5 steps): 24 s on 4 vCPUs (Intel Xeon).", "r²SCAN single point with band energies (18 atoms, 36 k-points, bands at 43 k-points): 5 s on 16 vCPUs (AMD EPYC).", "r²SCAN single point with band energies, 3 runs (18 atoms, 36 k-points): from 25 s (bands at 11 k-points) to 37 s (bands at 23 k-points) on 4 vCPUs (Intel Xeon), summing to 96 s.", "r²SCAN+SOC single point with band energies, 2 runs (18 atoms, 18 k-points): 9 s (with a search for the band edges over many further k-points) and 21 s (bands at 13 k-points) on 16 vCPUs.", "Together these used 23 vCPU-minutes."]}}